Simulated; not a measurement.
{"formula": "Nb6MoCo", "space_group": "I4/mmm", "property": "optical response and colour of a metal", "method": {"name": "r²SCAN", "program": "dft", "known_error": "In our tests on 21 metals, its reflectance near 633 nm missed the measured one by 4 percentage points in the median, but by 19 to 28 in copper, TiN and AuAl₂, and in an earlier test by 38 in VN."}, "notes": ["The spectrum is that of independent particles, without local fields or spin–orbit coupling. The free electrons' damping isn't calculated, but taken as 0.1 eV. The transitions between bands are smeared by 0.1 eV, and their lifetimes, which would smooth peaks and dips, are left out.", "A reflectance is a flat surface's at normal incidence, and the colour is that of its mirror reflection in daylight. They and ε are means over polarisations. The film is free-standing and has that mean ε, and the sunlight is AM1.5G. The sphere is far smaller than the wavelength, and a value for a range is a mean over photon energy.", "These are the figures of the magnetic order that is given, and can change much with that order. The plasma energy and colour can be far off if the moments are false.", "The lowest plasmon is taken as the first energy at which ε₁ rises through zero with an ε₂ under 2, or under 5 if that zero is sharp. The strongest peak of energy loss can lie far higher. Over 8 eV ε₁ often grazes zero, so the plasmon can be many eV wide, and another zero could have counted. Its energy hasn't been tested against measurement.", "The remaining notes are on the crystal's structure and ground state.", "r²SCAN puts the magnetic metals Cr, Fe and Co too low in energy beside many of their compounds, so one that has been made can seem unstable, most of all where that element is among its competing phases.", "r²SCAN can give a metal moments that are too large, or that the real one lacks, and can choose the wrong order."], "caution": "The crystal's structure or ground state is in some doubt; see the notes after the results.", "structure": {"cell": {"a": 4.547, "c": 13.057}, "sites": [["Nb", "4e", 0, 0, 0.2478], ["Nb", "8g", 0, 0.5, 0.1199], ["Mo", "2a", 0, 0, 0], ["Co", "2b", 0, 0, 0.5]], "relaxed_in": "r²SCAN", "starting_structure": "a calculated one from the Alexandria database"}, "values": {"unscreened_plasma_energy_of_free_electrons_eV": 5.61, "least_unscreened_plasma_energy_over_polarisations_eV": 4.48, "polarisation_of_plasmon_and_onset": "across c", "lowest_plasmon_eV": 11.52, "interband_onset_eV": null, "reflectance_percent": {"450 nm": 59, "550 nm": 63, "633 nm": 65, "650 nm": 65}, "permittivity_at_633_nm": {"ε1": -7.6, "ε2": 30}, "interband_ε2": {"0.5 eV": 99, "0.75 eV": 77, "1 eV": 59, "1.25 eV": 45, "1.5 eV": 37, "2 eV": 29, "3 eV": 19, "5 eV": 16}, "plasmonic_quality_−ε1/ε2_at_633_nm": 0.25, "colour_CIELAB": {"L*": 84, "a*": 0, "b*": 4, "C*": 4}, "sunlight_absorbed_by_an_opaque_piece_percent": 32, "daylight_through_a_10_nm_film_percent": 15, "width_of_hyperbolic_range_eV": 0.0, "absorption_of_a_small_sphere_in_water_um2_per_um3": {"400 to 700 nm": 11, "700 to 1350 nm": 3.2}, "mean_interband_ε2_from_800_to_2500_nm": 61}, "ground_state": {"method": "r²SCAN", "program": "dft", "energy_above_hull_meV_per_atom": 44, "magnetic_order": "ferromagnetic", "kind_of_order_is_decided_in_this_method": false}, "notes_on_the_results": {"notes": ["The free electrons' plasma energy is 5.61 eV (6.1 across c and 4.5 along c). The plasmon is given for light polarised across c, where the crystal conducts best. With the transitions between bands, the lowest plasmon lies at 11.52 eV, where that polarisation's ε₁ rises through zero and ε₂, with the free electrons' part, is 1.7.", "For light polarised across c, the ε₂ of the transitions between bands is already over 1 at 0.3 eV, the lowest energy that is looked at, so no onset is given. A clear window, in which it stays under 1 just above the plasmon, is looked for only where the plasmon lies under 5 eV.", "The absorption of a small sphere of it in water has no strong, clear peak between 0.5 and 5 eV, but rises to 32 μm² per μm³ by 5 eV. The sphere's plasmon needs ε₁ near −3.5 and a small ε₂.", "The remaining notes are on the crystal's structure and ground state.", "The magnetic order is undecided, since the lowest states are too close to rank with confidence."]}, "run_times": {"this_property": ["r²SCAN single point with independent-particle optics (8 atoms, 784 k-points, 392-point k-mesh for the optics, 137 bands, k·p interpolation between the k-points, spin-polarised): 2.0 min on 4 vCPUs (AMD EPYC)."]}}